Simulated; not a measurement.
{"subject": "A step of wet etching: the Ge–Si bond of GeH(GeH₃)(SiH₃)–SiH₃, attacked in water by H₂O₂, as an oxidant, with 3 further water molecules", "context": "The cluster is a free molecule that stands for one site of SiGe, with no lattice to hold it. The etchant is met in peroxide baths. Clusters and etchants are crossed systematically, so this needn't be a workable etch, and one step's rate isn't a film's etch rate.", "cluster_smiles": "[SiH3][GeH:1]([GeH3])[SiH3:2]", "etchant_smiles": "[OH:3][OH:4]", "numbered_atoms": "1 is the centre, 2 leaves it, and 3 or an atom like it attacks, and parts from 4. Protons on N, O, S and halogens are free to move, so the names are of the starting forms.", "total_charge": 0, "method": {"search": "A learned potential (OrbMol-v2), with a correction for the solvent that we fitted to DFT, searched at random for the complexes, intermediates and saddles, with protons passing directly or by way of the other molecules. It kept only paths on which the named etchant breaks the named bond, though a water may bind the centre too, and which leave the cluster's other bonds whole. So an attack by another of the molecules, on another bond or on a capping group may be faster. Most of that search ran on a quicker network that we taught to copy the potential, which then refined the lowest. A further search sought only a 1,2-shift, in which the oxidant's O binds one end of the bond, and the other end moves on to it as the oxidant splits. All structures are closed shells, so no path by way of radicals, or of the solid's own electrons and holes, was searched.", "structures_and_vibrations": "B3LYP-D4 in PySCF, in a C-PCM continuum of water with SMD's radii (but at least 2 Å for metals), then converged the lowest candidates, followed each saddle downhill to both its ends by relaxations in short steps, and gave the vibrations, by differences of its forces. Its basis is def2-SVP on H to F, and def2-TZVP on heavier atoms without the main groups' f functions, with diffuse functions on N, chalcogens and halogens. Every structure, vibration and energy here is from DFT or beyond. ", "energies": "Final energies are single points by PySCF, in the def2-TZVPD basis with density fitting, in SMD's continuum of water at 25 °C, with SMD18's radii for Br and I and at least 2 Å for each metal. Elements past Kr have def2's scalar-relativistic core potentials, and there is no other relativity, no spin–orbit coupling and no counterpoise correction. The second continuum is C-PCM, with 1.2 times the van der Waals radii (1.32 Å for H, and at least 2.4 Å for metals) and no surface tensions. The values in a vacuum are on the same structures. There most ions with two or more negative charges don't bind their last electrons, which only the basis holds in. CCSD(T) is a composite estimate of its basis limit in a vacuum, with ωB97M-V's solvation energy added: Hartree–Fock in quadruple zeta, MP2's correlation extrapolated from triple and quadruple zeta (both by PySCF), and Psi4's DLPNO-CCSD(T) less its local MP2 in triple zeta, with its normal cut-offs, but for a tight one on pairs and looser ones on triples. The bases are jun-cc-pV(n+d)Z for H, B to F and Al to Cl, cc-pwCVnZ for the d block, and aug-cc-pwCVnZ less its highest diffuse shell for the heavier p block, with core potentials from Cu on. The d block's outer cores and the heavier p block's d shells are correlated, and other cores are frozen. On 14 small reactions of ours, the local approximation was 0.014 eV (0.6% of their mean size) from canonical CCSD(T) on average, and at most 0.04 eV (3%), and bound every complex a little too weakly.", "charges_and_bond_orders": "Charges, Wiberg's bond orders (both in intrinsic atomic orbitals) and frontier levels are ωB97M-V's in SMD. Atoms are numbered by their lines in that point's own structure, and angles are in degrees.", "free_energies": "A free energy adds to each method's energy the zero-point and thermal terms of a rigid rotor and harmonic oscillator, with Grimme's free-rotor entropy for soft modes, at 1 mol/L. Each state is the lowest arrangement that was found for it, with no symmetry number or entropy of conformers, so values are for one bond. Changes of conformer and of hydrogen bonds, the moves of protons away from an intermediate's centre or within the reactants' and products' complexes, and a metal's uptake of water are all taken to be fast.", "barriers_and_rates": "The barrier is the largest rise in free energy along the path, from the separate reactants, their complex, or any intermediate that is reached before that rise's top. B3LYP-D4, with estimated thermal terms, judges which minima off the path are so reached. But where such a minimum seemed deep enough to raise the barrier, and its way in lay within about 30 kJ/mol of that top, ωB97M-V at 25 °C settles it for all methods. Every method's barrier is along the path that is lowest by ωB97M-V, which needn't be its own lowest. Rates are Eyring's, with no tunnelling or recrossing. The continuum is that of pure water at 25 °C at every temperature, which is a rough stand-in for a hot or concentrated bath, and its own entropy is counted in the energy. Bringing molecules together costs a gas's entropy here, so a barrier from the separate reactants probably grows too fast with temperature, by roughly 15 kJ/mol in 100 K, and these rates give no reliable activation energy."}, "known_errors": "These calculations missed their check against measurements, in every method. On 31 measured rates of molecules in water, ωB97M-V's barriers are 13 kJ/mol (17%) off on average, which is over a hundredfold in rate. It orders 49 of 53 clearly different pairs of molecules' rates rightly, but its differences are about as far off as the measured ones are large. Against 19 etch rates of Si, Ge and their compounds, each taken as one site's barrier, it's 27 kJ/mol (30%) off, and orders only 16 of 21 clear pairs rightly, so it doesn't predict selectivities. Its 22 activation energies are 30 kJ/mol (51%) too low on average. No molecule tested an oxidation, fluoride's attack on Si, or any bond of Si or Ge but Si–O, and nothing tested HfO₂, ZrO₂, a low-k film or any III–V compound but AlN. For bonds of Ge, ωB97M-V rightly makes SiGe slower than Si in TMAH, but with a barrier 40 kJ/mol (46%) too high. That of Ge in H₂O₂ is 57 (83%) too high, which wrongly makes it slower than Si there, though it really etches far faster. In our oxidations by peroxides, ωB97M-V is on average 14 kJ/mol (about 12% of the barrier) above CCSD(T) at 100 highest saddles whose O–O is over 1.7 Å, by up to 49, but on average level with it at 292 shorter ones. So a barrier with a long O–O is probably too high, and its choice between two mechanisms with unlike O–O lengths is unreliable. The products' complex is the lowest oxidised form that was found, which may lie further steps beyond the last saddle. In our own tests, three new searches in place of the one, with an earlier and less thorough way of following them up, moved 102 barriers by 4 kJ/mol (6%) on average, 13 of them by over 10, and by at most 26. Converging and vibrating the structures again in a triple-zeta basis on every atom moved 21 smaller cases' barriers by 1.2 kJ/mol (1.4%) on average, and by at most 4. The forces leave out the grid's response. Adding it, on a finer grid, moved 34 structures' free energies by 0.3 kJ/mol on average (0.4% of a typical barrier), and by at most 3.", "separate_reactants": {"about": "The zero of every level is the cluster alone at 1 mol/L, and the etchant together with its waters at 1 mol/L, each in the continuum.", "cluster": {"centre": "Ge2", "centre's_charge": -0.08, "centre's_neighbours": [{"atoms": "Ge2–Si3", "group": "SiH₃, which leaves", "length_ang": 2.39, "bond_order": 0.99, "charge": 0.45}, {"atoms": "Ge2–Si1", "group": "SiH₃", "length_ang": 2.39, "bond_order": 0.99, "charge": 0.45, "angle_from_the_leaving_atom": 110}, {"atoms": "Ge2–Ge4", "group": "GeH₃", "length_ang": 2.44, "bond_order": 0.99, "charge": 0.29, "angle_from_the_leaving_atom": 110}, {"atoms": "Ge2–H8", "group": "H", "length_ang": 1.547, "bond_order": 0.96, "charge": -0.06, "angle_from_the_leaving_atom": 109}], "highest_filled_eV": -9.432, "lowest_empty_eV": 1.057}, "etchant_with_its_waters": {"molecules": "H₂O₂ + 3 H₂O", "highest_filled_eV": -10.452}}, "mechanism": "oxidation in several steps", "lowest_path_found": [{"point": "the reactants' complex", "molecules": "Ge₂Si₂H₁₀ + H₂O₂ + 3 H₂O", "free_energy_at_25_C_kJ_per_mol": {"ωB97M-V": 28.9, "PBE0-D3(BJ)": 28.3, "r²SCAN-D4": 29.0, "LC-ωPBE-D3(BJ)": 28.1, "ωB97M-V in C-PCM": 42.1}, "energy_without_thermal_terms_by_ωB97M-V_kJ_per_mol": -25.3, "centre": "Ge2", "centre's_charge": -0.08, "centre's_neighbours": [{"atoms": "Ge2–Si4", "group": "SiH₃, which leaves", "length_ang": 2.391, "bond_order": 0.99, "charge": 0.45}, {"atoms": "Ge2–Si1", "group": "SiH₃", "length_ang": 2.39, "bond_order": 0.99, "charge": 0.44, "angle_from_the_leaving_atom": 110}, {"atoms": "Ge2–Ge3", "group": "GeH₃", "length_ang": 2.442, "bond_order": 0.99, "charge": 0.28, "angle_from_the_leaving_atom": 110}, {"atoms": "Ge2–H13", "group": "H", "length_ang": 1.543, "bond_order": 0.96, "charge": -0.06, "angle_from_the_leaving_atom": 108}]}, {"point": "held point 1", "what": "No lower saddle was found for this part, in which Si4–O5 forms, Ge2–Si4 breaks, H22 moves from O5 to O7 and H25 moves from O7 to O8. In its place this is the structure relaxed with Ge2–Si4 held apart, from which DFT falls to the bonded side when it's let go.", "force_left_on_that_bond_eV_per_ang": 0.05, "free_energy_at_25_C_kJ_per_mol": {"ωB97M-V": 112.5, "PBE0-D3(BJ)": 115.1, "r²SCAN-D4": 106.5, "LC-ωPBE-D3(BJ)": 134.8, "ωB97M-V in C-PCM": 119.0}, "energy_without_thermal_terms_by_ωB97M-V_kJ_per_mol": 66.2, "centre": "Ge2", "centre's_charge": -0.46, "centre's_neighbours": [{"atoms": "Ge2–Si4", "group": "SiH₃(O), which leaves", "length_ang": 3.908, "bond_order": 0.04, "charge": 0.98}, {"atoms": "Ge2–Si1", "group": "SiH₃", "length_ang": 2.427, "bond_order": 1.03, "charge": 0.36, "angle_from_the_leaving_atom": 139}, {"atoms": "Ge2–Ge3", "group": "GeH₃", "length_ang": 2.49, "bond_order": 1.0, "charge": 0.17, "angle_from_the_leaving_atom": 76}, {"atoms": "Ge2–H13", "group": "H", "length_ang": 1.596, "bond_order": 0.95, "charge": -0.13, "angle_from_the_leaving_atom": 125}], "other_imaginary_modes_counted_as_real_per_cm": ["9i"]}, {"point": "intermediate 1", "what": "an intermediate with the bond broken and nothing in its place", "molecules": "Ge₂SiH₇⁻ + SiH₄O₂ + H₃O⁺ + 2 H₂O", "free_energy_at_25_C_kJ_per_mol": {"ωB97M-V": 98.2, "PBE0-D3(BJ)": 96.6, "r²SCAN-D4": 89.3, "LC-ωPBE-D3(BJ)": 119.2, "ωB97M-V in C-PCM": 110.2}, "energy_without_thermal_terms_by_ωB97M-V_kJ_per_mol": 42.0, "centre": "Ge2", "centre's_charge": -0.46, "centre's_neighbours": [{"atoms": "Ge2–Si4", "group": "SiH₃(O), which leaves", "length_ang": 4.608, "bond_order": 0, "charge": 1.02}, {"atoms": "Ge2–Si1", "group": "SiH₃", "length_ang": 2.422, "bond_order": 1.03, "charge": 0.36, "angle_from_the_leaving_atom": 68}, {"atoms": "Ge2–Ge3", "group": "GeH₃", "length_ang": 2.484, "bond_order": 1.0, "charge": 0.2, "angle_from_the_leaving_atom": 137}, {"atoms": "Ge2–H13", "group": "H", "length_ang": 1.589, "bond_order": 0.95, "charge": -0.12, "angle_from_the_leaving_atom": 125}]}, {"point": "saddle 1", "what": "Between the two ends of its descents, Ge2–O5 forms and O5–O6 breaks.", "unstable_mode_per_cm": "407i", "that_mode_mostly_changes": ["O5–O6", "Ge2–O5"], "free_energy_at_25_C_kJ_per_mol": {"ωB97M-V": 129.3, "PBE0-D3(BJ)": 124.6, "r²SCAN-D4": 95.2, "LC-ωPBE-D3(BJ)": 164.2, "ωB97M-V in C-PCM": 131.0}, "energy_without_thermal_terms_by_ωB97M-V_kJ_per_mol": 87.0, "centre": "Ge2", "centre's_charge": -0.43, "centre's_neighbours": [{"atoms": "Ge2–Si4", "group": "SiH₃(O), which leaves", "length_ang": 5.031, "bond_order": 0, "charge": 1.02}, {"atoms": "Ge2–Si1", "group": "SiH₃", "length_ang": 2.416, "bond_order": 1.03, "charge": 0.37, "angle_from_the_leaving_atom": 106}, {"atoms": "Ge2–Ge3", "group": "GeH₃", "length_ang": 2.471, "bond_order": 1.0, "charge": 0.2, "angle_from_the_leaving_atom": 69}, {"atoms": "Ge2–O5", "group": "OH(O)", "length_ang": 2.797, "bond_order": 0.11, "charge": -0.4, "hydrogen_bonds_accepted": 0, "angle_from_the_leaving_atom": 20}, {"atoms": "Ge2–H13", "group": "H", "length_ang": 1.588, "bond_order": 0.94, "charge": -0.13, "angle_from_the_leaving_atom": 153}], "other_changing_bonds": [{"atoms": "O5–O6", "length_ang": 1.583, "bond_order": 0.88}]}, {"point": "the products' complex", "molecules": "Ge₂Si₂H₁₀O + 4 H₂O", "free_energy_at_25_C_kJ_per_mol": {"ωB97M-V": -389.4, "PBE0-D3(BJ)": -371.0, "r²SCAN-D4": -380.7, "LC-ωPBE-D3(BJ)": -382.8, "ωB97M-V in C-PCM": -375.5}, "energy_without_thermal_terms_by_ωB97M-V_kJ_per_mol": -451.2, "centre": "Ge2", "centre's_charge": 0.5, "centre's_neighbours": [{"atoms": "Ge2–Si4", "group": "SiH₃(O), which leaves", "length_ang": 3.18, "bond_order": 0, "charge": 1.01}, {"atoms": "Ge2–Si1", "group": "SiH₃", "length_ang": 2.397, "bond_order": 0.97, "charge": 0.45}, {"atoms": "Ge2–Ge3", "group": "GeH₃", "length_ang": 2.446, "bond_order": 0.96, "charge": 0.27}, {"atoms": "Ge2–O6", "group": "O(Si)", "length_ang": 1.853, "bond_order": 0.67, "charge": -0.96, "hydrogen_bonds_accepted": 1}, {"atoms": "Ge2–H13", "group": "H", "length_ang": 1.548, "bond_order": 0.94, "charge": -0.08}]}], "barrier": {"at_25_C_kJ_per_mol": {"ωB97M-V": 129.3, "PBE0-D3(BJ)": 124.6, "r²SCAN-D4": 106.5, "LC-ωPBE-D3(BJ)": 164.2, "ωB97M-V in C-PCM": 131.0}, "range_over_the_methods_kJ_per_mol": 57.7, "that_range_as_percent_of_ωB97M-V's_barrier": 45, "by_ωB97M-V_it_runs": "from the separate reactants to saddle 1", "its_parts_by_ωB97M-V_kJ_per_mol": {"energy_in_a_vacuum": 65.0, "the_continuum": 22.0, "zero_point_energy": -5.7, "thermal_enthalpy": 1.2, "minus_T_times_entropy": 46.8}, "the_same_rise_by_the_structures'_B3LYP-D4_kJ_per_mol": 126.2}, "rates": [{"celsius": 25, "barrier_by_ωB97M-V_kJ_per_mol": 129.3, "log10_of_the_rate_per_second_with_1_mol_per_L_of_etchant": {"ωB97M-V": -9.9, "PBE0-D3(BJ)": -9.0, "r²SCAN-D4": -5.9, "LC-ωPBE-D3(BJ)": -16.0, "ωB97M-V in C-PCM": -10.2}, "log10_of_the_dilute_rate_constant_from_the_separate_reactants_by_ωB97M-V_L_per_mol_s": -9.9}, {"celsius": 80, "barrier_by_ωB97M-V_kJ_per_mol": 138.7, "log10_of_the_rate_per_second_with_1_mol_per_L_of_etchant": {"ωB97M-V": -7.6, "PBE0-D3(BJ)": -6.9, "r²SCAN-D4": -4.3, "LC-ωPBE-D3(BJ)": -12.8, "ωB97M-V in C-PCM": -7.9}}], "another_path": {"mechanism": "oxidation in several steps", "points": ["the reactants' complex", {"point": "saddle 2", "what": "Between the two ends of its descents, Si4–O5 forms, H25 moves from O9 to O8 and H26 moves from O5 to O9.", "unstable_mode_per_cm": "265i", "that_mode_mostly_changes": ["O9–H25", "O8–H25"], "free_energy_at_25_C_kJ_per_mol": {"ωB97M-V": 107.1, "PBE0-D3(BJ)": 99.8, "r²SCAN-D4": 88.2, "LC-ωPBE-D3(BJ)": 108.4, "ωB97M-V in C-PCM": 117.3}, "energy_without_thermal_terms_by_ωB97M-V_kJ_per_mol": 51.5, "centre": "Ge2", "centre's_charge": -0.09, "centre's_neighbours": [{"atoms": "Ge2–Si4", "group": "SiH₃(O), which leaves", "length_ang": 2.406, "bond_order": 0.94, "charge": 0.55}, {"atoms": "Ge2–Si1", "group": "SiH₃", "length_ang": 2.393, "bond_order": 1.0, "charge": 0.43, "angle_from_the_leaving_atom": 111}, {"atoms": "Ge2–Ge3", "group": "GeH₃", "length_ang": 2.443, "bond_order": 0.98, "charge": 0.26, "angle_from_the_leaving_atom": 117}, {"atoms": "Ge2–H13", "group": "H", "length_ang": 1.554, "bond_order": 0.96, "charge": -0.08, "angle_from_the_leaving_atom": 110}], "other_changing_bonds": [{"atoms": "Si4–O5", "length_ang": 2.061, "bond_order": 0.27}, {"atoms": "O5–H26", "length_ang": 1.551, "bond_order": 0.18}, {"atoms": "O8–H25", "length_ang": 1.132, "bond_order": 0.5}, {"atoms": "O9–H25", "length_ang": 1.305, "bond_order": 0.34}, {"atoms": "O9–H26", "length_ang": 1.027, "bond_order": 0.66}]}, {"point": "intermediate 2", "what": "an intermediate with the bond whole", "molecules": "Ge₂Si₂H₁₁O₂⁻ + H₃O⁺ + 2 H₂O", "free_energy_at_25_C_kJ_per_mol": {"ωB97M-V": 102.5, "PBE0-D3(BJ)": 94.3, "r²SCAN-D4": 83.6, "LC-ωPBE-D3(BJ)": 103.7, "ωB97M-V in C-PCM": 113.3}, "energy_without_thermal_terms_by_ωB97M-V_kJ_per_mol": 47.8, "centre": "Ge2", "centre's_charge": -0.11, "centre's_neighbours": [{"atoms": "Ge2–Si4", "group": "SiH₃(O), which leaves", "length_ang": 2.416, "bond_order": 0.91, "charge": 0.56}, {"atoms": "Ge2–Si1", "group": "SiH₃", "length_ang": 2.392, "bond_order": 0.99, "charge": 0.43, "angle_from_the_leaving_atom": 109}, {"atoms": "Ge2–Ge3", "group": "GeH₃", "length_ang": 2.444, "bond_order": 0.99, "charge": 0.27, "angle_from_the_leaving_atom": 110}, {"atoms": "Ge2–H13", "group": "H", "length_ang": 1.549, "bond_order": 0.95, "charge": -0.08, "angle_from_the_leaving_atom": 118}]}, {"point": "saddle 3", "what": "Between the two ends of its descents, Ge2–O6 forms, Ge2–Si4 breaks, O5–O6 breaks, H20 moves from O8 to O5 and H25 moves from O9 to O8.", "unstable_mode_per_cm": "362i", "that_mode_mostly_changes": ["O5–O6", "Ge2–O6"], "free_energy_at_25_C_kJ_per_mol": {"ωB97M-V": 134.2, "PBE0-D3(BJ)": 117.2, "r²SCAN-D4": 88.4, "LC-ωPBE-D3(BJ)": 153.9, "ωB97M-V in C-PCM": 148.5}, "energy_without_thermal_terms_by_ωB97M-V_kJ_per_mol": 75.3, "centre": "Ge2", "centre's_charge": -0.18, "centre's_neighbours": [{"atoms": "Ge2–Si4", "group": "SiH₃(O), which leaves", "length_ang": 2.598, "bond_order": 0.57, "charge": 0.78}, {"atoms": "Ge2–Si1", "group": "SiH₃", "length_ang": 2.398, "bond_order": 1.01, "charge": 0.4, "angle_from_the_leaving_atom": 120}, {"atoms": "Ge2–Ge3", "group": "GeH₃", "length_ang": 2.456, "bond_order": 0.98, "charge": 0.23, "angle_from_the_leaving_atom": 122}, {"atoms": "Ge2–O6", "group": "O(O)(Si)", "length_ang": 2.733, "bond_order": 0.12, "charge": -0.55, "hydrogen_bonds_accepted": 1, "angle_from_the_leaving_atom": 38}, {"atoms": "Ge2–H13", "group": "H", "length_ang": 1.57, "bond_order": 0.94, "charge": -0.1, "angle_from_the_leaving_atom": 101}], "other_changing_bonds": [{"atoms": "O5–O6", "length_ang": 1.584, "bond_order": 0.86}, {"atoms": "O8–H25", "length_ang": 1.437, "bond_order": 0.24}, {"atoms": "O9–H25", "length_ang": 1.061, "bond_order": 0.59}]}, "the products' complex"], "barrier_at_25_C_kJ_per_mol": {"ωB97M-V": 134.2, "PBE0-D3(BJ)": 117.2, "r²SCAN-D4": 88.4, "LC-ωPBE-D3(BJ)": 153.9, "ωB97M-V in C-PCM": 148.5}}, "a_third_path": {"mechanism": "oxidation in one step", "points": ["the reactants' complex", {"point": "saddle 4", "what": "Between the two ends of its descents, Ge2–O6 forms, Si4–O6 forms, Ge2–Si4 breaks, O5–O6 breaks, H20 moves from O9 to O7, H24 moves from O8 to O5, H25 moves from O7 to O8 and H27 moves from O6 to O9.", "unstable_mode_per_cm": "516i", "that_mode_mostly_changes": ["O5–O6", "Ge2–O6"], "free_energy_at_25_C_kJ_per_mol": {"ωB97M-V": 138.7, "PBE0-D3(BJ)": 119.6, "r²SCAN-D4": 84.1, "LC-ωPBE-D3(BJ)": 159.7, "ωB97M-V in C-PCM": 143.9}, "energy_without_thermal_terms_by_ωB97M-V_kJ_per_mol": 88.4, "centre": "Ge2", "centre's_charge": -0.09, "centre's_neighbours": [{"atoms": "Ge2–Si4", "group": "SiH₃(O), which leaves", "length_ang": 2.539, "bond_order": 0.67, "charge": 0.69}, {"atoms": "Ge2–Si1", "group": "SiH₃", "length_ang": 2.39, "bond_order": 0.99, "charge": 0.42, "angle_from_the_leaving_atom": 126}, {"atoms": "Ge2–Ge3", "group": "GeH₃", "length_ang": 2.451, "bond_order": 0.97, "charge": 0.26, "angle_from_the_leaving_atom": 103}, {"atoms": "Ge2–O6", "group": "O(O)(Si)", "length_ang": 2.591, "bond_order": 0.17, "charge": -0.57, "hydrogen_bonds_accepted": 1, "angle_from_the_leaving_atom": 41}, {"atoms": "Ge2–H13", "group": "H", "length_ang": 1.559, "bond_order": 0.95, "charge": -0.09, "angle_from_the_leaving_atom": 106}], "other_changing_bonds": [{"atoms": "O5–O6", "length_ang": 1.652, "bond_order": 0.78}, {"atoms": "O7–H20", "length_ang": 1.06, "bond_order": 0.59}, {"atoms": "O7–H25", "length_ang": 1.067, "bond_order": 0.58}, {"atoms": "O8–H25", "length_ang": 1.424, "bond_order": 0.25}, {"atoms": "O9–H20", "length_ang": 1.439, "bond_order": 0.24}]}, "the products' complex"], "barrier_at_25_C_kJ_per_mol": {"ωB97M-V": 138.7, "PBE0-D3(BJ)": 119.6, "r²SCAN-D4": 84.1, "LC-ωPBE-D3(BJ)": 159.7, "ωB97M-V in C-PCM": 143.9}}, "net_reaction": {"about": "That bond's reaction with the neutral reagent, between separate molecules in the continuum with no explicit water, each at 1 mol/L but for water, which is pure. The path's own products may differ from these, as by taking up water. Against eight measured equilibria, ωB97M-V's net reactions are 28 kJ/mol (109%) too favourable for the four in which HF replaces a borate's OH, and 6 (47%) off on average for the rest.", "smiles": "OO + [SiH3][GeH]([SiH3])[GeH3] >> O + [SiH3][O][GeH]([SiH3])[GeH3]", "free_energy_at_25_C_kJ_per_mol": {"ωB97M-V": -412.6, "PBE0-D3(BJ)": -391.3, "r²SCAN-D4": -402.4, "LC-ωPBE-D3(BJ)": -405.5, "CCSD(T)": -418.0, "ωB97M-V in C-PCM": -410.0}, "energy_without_thermal_terms_by_ωB97M-V_kJ_per_mol": -426.3}, "other_saddles_or_held_points": {"about": "These are the structures' own B3LYP-D4 energies, with no thermal terms, above the reactants' complex. None is on the paths above.", "list": [{"between": ["intermediate 2", "intermediate 1"], "is_a_saddle": false, "energy_kJ_per_mol": 96.8, "changing_bonds_ang": ["Ge–Si 3.91"]}]}, "starts_in_the_search": 13217, "series": ["GeH–SiH₃, with SiH₃ or GeH₃ on the centre, in which what changes is the number of GeH₃ groups on the centre", "GeH(GeH₃)(SiH₃)–SiH₃ with each etchant"], "structures_ang": {"the separate cluster": ["Si 0.939 -1.906 0.818", "Ge -0.486 -0.023 0.448", "Si 0.721 2.012 0.784", "Ge -1.411 -0.095 -1.809", "H 0.193 -3.178 0.631", "H 1.500 -1.887 2.195", "H 2.068 -1.877 -0.148", "H -1.654 -0.079 1.461", "H 1.845 2.096 -0.185", "H -0.163 3.190 0.580", "H 1.283 2.078 2.159", "H -2.207 -1.397 -2.033", "H -0.274 -0.036 -2.849", "H -2.354 1.102 -2.052"], "the reactants' complex": ["Si -0.795 2.680 0.220", "Ge -0.711 0.671 -1.071", "Ge 1.450 0.459 -2.189", "Si -2.458 0.666 -2.703", "O -0.240 -0.775 3.752", "O -0.253 0.433 2.960", "O 1.528 -2.348 0.412", "O 2.072 0.080 1.651", "O -0.820 -2.624 1.874", "H 0.369 2.779 1.136", "H -0.768 3.853 -0.694", "H -2.043 2.747 1.024", "H -0.909 -0.543 -0.139", "H 1.454 1.257 -3.509", "H 2.592 0.994 -1.299", "H 1.745 -1.022 -2.515", "H -3.796 0.754 -2.058", "H -2.415 -0.575 -3.521", "H -2.301 1.831 -3.614", "H 0.617 0.379 2.473", "H -0.510 -1.471 3.089", "H 2.186 -3.050 0.541", "H 1.438 -2.261 -0.552", "H 1.933 -0.767 1.167", "H 2.213 0.741 0.955", "H -1.552 -2.318 1.316", "H -0.026 -2.572 1.294"], "held point 1": ["Si 1.026 -3.667 -2.333", "Ge 0.630 -1.320 -1.859", "Ge 3.041 -0.800 -1.523", "Si 0.656 1.124 1.190", "O 0.143 2.123 2.483", "O 0.608 3.475 2.222", "O -2.633 2.296 2.459", "O -3.126 1.379 0.158", "O -2.266 -0.951 -0.139", "H 2.117 -4.019 -3.300", "H -0.191 -4.357 -2.871", "H 1.369 -4.426 -1.088", "H 0.626 -0.865 -3.388", "H 4.056 -1.379 -2.558", "H 3.349 0.728 -1.508", "H 3.579 -1.302 -0.149", "H 2.132 1.089 1.159", "H 0.057 -0.161 1.594", "H 0.100 1.676 -0.059", "H -2.729 0.403 0.042", "H 1.238 3.612 2.955", "H -1.660 2.261 2.606", "H -3.024 1.749 3.161", "H -2.680 1.962 -0.482", "H -2.921 1.743 1.117", "H -2.109 -1.372 0.723", "H -1.387 -1.002 -0.613"], "intermediate 1": ["Si -0.570 -2.477 -0.357", "Ge 0.240 -0.650 -1.723", "Ge -2.009 0.160 -2.396", "Si 2.652 -1.039 2.184", "O 2.057 0.361 1.427", "O 2.708 0.516 0.140", "O 0.344 2.767 -1.013", "O -2.088 0.639 1.491", "O 0.045 2.048 1.417", "H -1.778 -3.219 -0.841", "H 0.464 -3.531 -0.123", "H -0.944 -2.006 1.017", "H 0.477 -1.519 -3.031", "H -3.024 -0.892 -2.938", "H -2.784 0.850 -1.229", "H -1.963 1.263 -3.495", "H 2.351 -2.218 1.348", "H 4.108 -0.895 2.391", "H 1.902 -1.041 3.458", "H 0.120 2.405 0.449", "H 1.972 0.244 -0.502", "H -0.477 3.069 -1.435", "H 0.508 1.874 -1.393", "H -2.478 0.699 0.598", "H -1.825 -0.295 1.575", "H -0.818 1.485 1.462", "H 0.809 1.405 1.518"], "saddle 1": ["Si 1.321 -1.252 -2.411", "Ge 1.129 0.892 -1.315", "Ge 3.303 0.820 -0.143", "Si 0.498 -0.067 3.583", "O -0.064 0.755 1.212", "O -0.650 0.770 2.682", "O -2.629 -1.324 -2.471", "O -2.981 -0.005 1.482", "O -2.222 0.627 -0.853", "H 1.257 -2.364 -1.412", "H 2.546 -1.522 -3.228", "H 0.177 -1.513 -3.346", "H 1.553 1.820 -2.531", "H 3.603 2.130 0.643", "H 3.323 -0.296 0.940", "H 4.585 0.570 -0.993", "H 1.777 0.677 3.602", "H 0.704 -1.424 3.028", "H -0.100 -0.134 4.937", "H -2.551 0.364 0.102", "H -3.740 0.521 1.780", "H -3.251 -1.091 -3.181", "H -1.798 -1.543 -2.928", "H 0.056 1.714 1.064", "H -2.228 0.256 2.065", "H -1.228 0.767 -0.806", "H -2.389 -0.151 -1.503"], "the products' complex": ["Si 1.687 -1.541 2.461", "Ge 1.990 0.069 0.711", "Ge 1.150 2.331 1.119", "Si 1.177 -0.304 -2.341", "O -1.279 -1.966 -0.033", "O 1.044 -0.614 -0.728", "O -2.787 -0.815 -2.089", "O -2.204 1.573 -0.834", "O -2.051 0.166 1.527", "H 0.290 -1.495 2.956", "H 1.992 -2.904 1.956", "H 2.614 -1.201 3.571", "H 3.451 0.101 0.201", "H 2.303 3.221 1.622", "H 0.034 2.313 2.179", "H 0.595 2.912 -0.195", "H 0.725 1.075 -2.660", "H 0.324 -1.279 -3.060", "H 2.588 -0.450 -2.784", "H -0.411 -1.571 -0.275", "H -1.292 0.451 2.058", "H -2.320 -0.890 -2.935", "H -1.860 -1.702 -0.783", "H -2.117 1.161 0.061", "H -2.565 0.088 -1.753", "H -1.324 1.931 -1.028", "H -1.753 -0.663 1.075"], "saddle 2": ["Si -0.221 3.886 0.598", "Ge -0.618 2.172 -1.024", "Ge 1.565 1.457 -1.854", "Si -2.067 0.472 -0.127", "O -0.424 -0.594 0.513", "O 0.386 0.090 1.505", "O 1.165 -2.100 -1.008", "O 0.832 -4.031 0.609", "O -0.936 -2.800 1.735", "H 0.673 3.385 1.677", "H 0.423 5.090 0.002", "H -1.492 4.328 1.237", "H -1.318 2.881 -2.217", "H 2.401 2.655 -2.363", "H 1.443 0.448 -3.016", "H 2.389 0.777 -0.734", "H -2.398 0.586 1.323", "H -2.250 -0.834 -0.832", "H -3.352 1.141 -0.654", "H 0.477 -4.811 0.148", "H 1.170 0.361 0.994", "H 2.046 -1.699 -1.056", "H 0.599 -1.446 -0.500", "H 1.066 -3.321 -0.108", "H -0.003 -3.531 1.187", "H -0.797 -1.886 1.287", "H -0.759 -2.676 2.681"], "intermediate 2": ["Si -1.745 -3.124 0.178", "Ge -0.953 -0.871 0.050", "Ge -2.892 0.557 -0.369", "Si 0.055 -0.262 2.160", "O 2.336 1.482 1.788", "O 1.369 0.734 0.996", "O 0.620 2.444 -0.849", "O 1.946 1.243 -2.564", "O 2.879 -0.361 -0.876", "H -2.764 -3.262 1.253", "H -0.638 -4.074 0.482", "H -2.374 -3.561 -1.099", "H -0.074 -0.766 -1.221", "H -2.450 1.997 -0.724", "H -3.765 0.046 -1.538", "H -3.795 0.651 0.880", "H -0.188 1.073 2.793", "H 1.217 -1.034 2.689", "H -1.031 -1.013 2.961", "H 1.771 2.122 2.261", "H 2.317 -0.042 -0.104", "H 0.827 1.816 -0.084", "H -0.341 2.390 -0.980", "H 2.368 0.503 -1.939", "H 1.313 1.803 -1.900", "H 1.379 0.794 -3.215", "H 2.615 -1.282 -1.029"], "saddle 3": ["Si -0.408 -3.137 -1.472", "Ge -1.324 -0.931 -1.253", "Ge -2.308 -0.865 0.997", "Si -0.035 1.095 -2.244", "O 2.262 1.389 -0.629", "O 0.955 0.540 -0.912", "O 1.318 -0.851 1.407", "O 1.262 2.885 1.364", "O 0.459 1.029 2.825", "H 0.655 -3.362 -0.452", "H -1.403 -4.237 -1.305", "H 0.227 -3.334 -2.808", "H -2.581 -0.963 -2.192", "H -2.266 0.563 1.605", "H -3.794 -1.304 1.044", "H -1.551 -1.773 1.999", "H 1.013 2.142 -2.626", "H -0.175 0.448 -3.592", "H -1.213 1.987 -2.014", "H 1.696 2.396 0.610", "H 2.289 1.929 -1.446", "H 1.144 -0.480 0.507", "H 0.769 -1.648 1.474", "H 1.960 3.418 1.777", "H 0.780 1.862 2.250", "H -0.517 1.017 2.805", "H 0.788 0.186 2.282"], "saddle 4": ["Si 1.416 -0.284 2.858", "Ge 1.787 0.698 0.711", "Ge 4.178 0.461 0.224", "Si 0.668 -0.013 -1.455", "O -1.305 -1.944 -0.483", "O -0.132 -0.855 -0.078", "O -3.679 1.015 -0.703", "O -3.149 -0.968 -2.109", "O -1.961 0.743 1.089", "H 1.669 -1.749 2.777", "H 2.315 0.261 3.915", "H 0.016 -0.092 3.322", "H 1.530 2.230 0.834", "H 5.062 1.195 1.259", "H 4.535 1.021 -1.172", "H 4.588 -1.029 0.244", "H 1.635 0.969 -2.130", "H -0.588 0.548 -2.043", "H 1.109 -1.253 -2.165", "H -2.969 0.942 0.081", "H -1.516 1.574 1.319", "H -4.568 0.918 -0.318", "H -0.736 -2.670 -0.792", "H -2.395 -1.369 -1.581", "H -3.499 0.182 -1.344", "H -2.760 -0.695 -2.956", "H -1.250 0.162 0.696"]}, "run_times": ["search by a learned potential (OrbMol-v2) plus a model of solvation, 3 runs (27 atoms): 331 to 693 s each on 32 vCPUs (AMD EPYC, Intel Xeon).", "convergence of saddles, with the descents to their ends, by B3LYP-D4 in C-PCM water, in PySCF, 6 runs (27 atoms): 896 to 2,018 s each on 8 vCPUs (AMD EPYC).", "relaxation of the lowest candidates by B3LYP-D4 in C-PCM water, in PySCF, 5 runs (15 to 27 atoms): 176 to 597 s each on 8 vCPUs (AMD EPYC, Intel Xeon).", "vibrations by B3LYP-D4 in C-PCM water, in PySCF, 9 runs (27 atoms): 482 to 991 s each on 32 vCPUs (AMD EPYC, Intel Xeon).", "def2-TZVPD single points in PySCF, in four functionals in SMD water, and in ωB97M-V also in C-PCM and a vacuum, 15 runs (3 to 27 atoms): 18 to 1,469 s each on 4 vCPUs (AMD EPYC, Intel Xeon).", "search by a learned potential (OrbMol-v2) plus a model of solvation, 4 runs (13 to 15 atoms): 28 to 167 s each on 16 vCPUs (AMD EPYC).", "relaxation of the lowest candidates by B3LYP-D4 in C-PCM water, in PySCF, 4 runs (3 to 14 atoms): 17 to 130 s each on 4 vCPUs (AMD EPYC).", "vibrations by B3LYP-D4 in C-PCM water, in PySCF, 2 runs (14 to 15 atoms): 140 to 238 s each on 16 vCPUs (Intel Xeon).", "vibrations by B3LYP-D4 in C-PCM water, in PySCF, 3 runs (3 to 13 atoms): 7 to 184 s each on 4 vCPUs (AMD EPYC, Intel Xeon).", "search by a learned potential (OrbMol-v2) plus a model of solvation, 2 runs (3 to 4 atoms): 10 to 60 s each on 4 vCPUs (AMD EPYC)."]}